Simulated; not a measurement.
{"formula": "Sc2MgO", "space_group": "R3m", "property": "plasma frequency and Fermi velocity", "method": {"name": "r²SCAN", "program": "The DFT code and BoltzTraP2 26.3.1", "known_error": "In our tests on 28 metals, its plasma frequencies missed the measured ones by 13% in the median and were mostly too high, most of all in the magnets Fe and FeSn, at 1.7 and 2.6 times the measured."}, "notes": ["BoltzTraP2 interpolated the bands from 400 irreducible k-points. The sums over the Fermi surface are at 300 K, without spin–orbit coupling. The plasma frequency is Drude's, unscreened. All electrons are taken to have one mean free path λ, which isn't calculated. Correlations that make electrons heavier are left out.", "These are the figures of the magnetic order that is given, and can change much with that order."], "caution": "The crystal's structure or ground state is in some doubt; see the notes after the results.", "structure": {"cell": {"a": 3.216, "c": 23.285}, "sites": [["Sc", "3a", 0, 0, 0], ["Sc", "3a", 0, 0, 0.2289], ["Mg", "3a", 0, 0, 0.4462], ["O", "3a", 0, 0, 0.6154]], "relaxed_in": "r²SCAN", "starting_structure": "a calculated one from the Alexandria database"}, "values": {"plasma_frequency_eV": 2.6, "rms_fermi_velocity_1e5_m_per_s": 3.06, "resistivity_times_mean_free_path_1e-16_ohm_m2": 25.0, "lowest_plasma_frequency_eV": 1.4, "highest_plasma_frequency_eV": 3.03, "resistivity_times_mean_free_path_along_best_axis_1e-16_ohm_m2": 18.8, "resistivity_times_mean_free_path_along_worst_axis_1e-16_ohm_m2": 71.7}, "ground_state": {"method": "r²SCAN", "program": "dft", "energy_above_hull_meV_per_atom": 92, "magnetic_order": "antiferromagnetic"}, "notes_on_the_results": {"notes": ["The plasma frequency is 3.03 eV in the ab plane and 1.40 along c, with a root mean square of 2.60. On their own k-mesh, these sums have 0.48 states per eV and atom at the Fermi level.", "The resistivity times λ is 18.8 × 10⁻¹⁶ Ω m² in the ab plane and 71.7 along c, with a harmonic mean of 25.0.", "The remaining notes are on the crystal's structure and ground state.", "Another structure of this formula, one from Alexandria in space group R-3m, lies 32 meV per atom below the crystal.", "DFT often gives a metal weak moments that the real one lacks, so this one's may not be real."]}, "run_times": {"this_property": ["r²SCAN single point with band energies, 5 runs (8 atoms, 2,048 k-points, spin-polarised): from 32 s (bands at 56 k-points) to 50 s (bands at 320 k-points) on 16 vCPUs (AMD EPYC), summing to 3.3 min.", "BoltzTraP2, band interpolation and Boltzmann transport, 3 runs (8 atoms, 10 bands): from 4 s (56 irreducible k-points) to 6 s (400 irreducible k-points) on 4 vCPUs (Intel Xeon), summing to 15 s.", "Together these used 54 vCPU-minutes."]}}